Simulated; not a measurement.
{"formula": "Sr2MgIrO6", "space_group": "I4/m", "property": "band gap and magnetic moments under pressure", "method": {"name": "r²SCAN, from cells of slightly less and more volume with the shape and atoms relaxed, at 0 K", "program": "dft", "known_error": "In our tests of r²SCAN on nine mostly stiff crystals without moments, the gap's dE/d ln V was on average 1.0 eV from the measured one and its dE/dP 7 meV per GPa, though a soft crystal's error per GPa can be many times that, and those tests say nothing of a magnet's slopes."}, "notes": ["The slopes leave out spin–orbit coupling, which can change them.", "The remaining notes are on the crystal's structure and ground state.", "The magnetic orders were compared without spin–orbit coupling, which is strong on Ir, and can change which is lowest.", "r²SCAN can choose the wrong magnetic order, or give one to a crystal that really has none."], "caution": "The crystal's structure or ground state is in some doubt; see the notes after the results.", "structure": {"cell": {"a": 5.554, "c": 7.935}, "sites": [["Sr", "4d", 0, 0.5, 0.25], ["Mg", "2a", 0, 0, 0], ["Ir", "2b", 0, 0, 0.5], ["O", "4e", 0, 0, 0.2575], ["O", "8h", 0.2241, 0.2913, 0]], "relaxed_in": "r²SCAN", "starting_structure": "a calculated one from the Open Quantum Materials Database"}, "values": {"gap_slope_with_pressure_meV_per_GPa": null, "gap_slope_with_log_volume_eV": null, "least_direct_gap_slope_with_log_volume_eV": null, "log_moment_slope_with_log_volume": null, "hydrostatic_bulk_modulus_GPa": null}, "ground_state": {"method": "r²SCAN", "program": "dft", "energy_above_hull_meV_per_atom": 0, "band_gap_eV": 0.36, "band_gap_with_spin_orbit_eV": 0.42, "magnetic_order": "antiferromagnetic", "kind_of_order_is_decided_in_this_method": false}, "notes_on_the_results": {"notes": ["Under pressure the cell's shape doesn't follow smoothly, so the numbers that follow may be far off, and don't count as results. With 1% less and more volume (steps of 0.01 in ln V), and the shape and atoms relaxed, in the same magnetic order, the pressure changes by +1.50 and −1.43 GPa, which is a bulk modulus of 146 GPa. Each 1% of volume changes a by 0.31% and c by 0.38%. The r²SCAN gap changes by −17 meV when squeezed and by +15 meV when stretched, so dE/d ln V is 1.62 eV and dE/dP is −11.1 meV per GPa. The least direct gap changes by −16 meV when squeezed and by +14 meV when stretched, so its dE/d ln V is 1.48 eV and its dE/dP is −10.1 meV per GPa. The integral of the spin density's size, which is 0.29 μB per atom, changes by −0.21% when squeezed and by +0.23% when stretched, so d ln m/d ln V is 0.22.", "The remaining notes are on the crystal's structure and ground state.", "The crystal's relaxation began in space group R-3 with 10 atoms in the primitive cell, and didn't keep that symmetry, though it ended within 0.03 Å of some that it had lacked.", "The magnetic order is undecided, since the states that were compared may fill their orbitals differently.", "Without a U, the gap in r²SCAN of a compound with moments on an open d shell can be several times too narrow."]}, "run_times": {"this_property": ["r²SCAN relaxation in a fixed cell, 11 runs (20 atoms, 150 k-points, spin-polarised): from 21 s (1 step) to 64 s (5 steps) on 16 vCPUs, summing to 8.0 min.", "r²SCAN single point with band energies, 3 runs (20 atoms, 150 k-points, bands at 67 k-points, spin-polarised): 27 to 32 s each on 16 vCPUs (AMD EPYC), summing to 91 s.", "Together these used 2.5 vCPU-hours."]}}